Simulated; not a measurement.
{"formula": "MgGeN2", "space_group": "Cm", "property": "band gap under pressure", "method": {"name": "r²SCAN, from cells of slightly less and more volume with the shape and atoms relaxed, at 0 K", "program": "dft", "known_error": "In our tests of r²SCAN on nine mostly stiff crystals without moments, the gap's dE/d ln V was on average 1.0 eV from the measured one and its dE/dP 7 meV per GPa, though a soft crystal's error per GPa can be many times that."}, "notes": ["The remaining notes are on the crystal's structure and ground state.", "The gap in r²SCAN is typically 20 to 30% too narrow, by our tests."], "structure": {"cell": {"a": 10.547, "b": 3.149, "c": 5.738, "beta": 98.56}, "sites": [["Mg", "2a", 0, 0, 0], ["Mg", "2a", 0.2491, 0, 0.7536], ["Ge", "2a", 0.4955, 0, 0.5144], ["Ge", "2a", 0.7463, 0, 0.2661], ["N", "2a", 0.2004, 0, 0.0944], ["N", "2a", 0.4428, 0, 0.7956], ["N", "2a", 0.6728, 0, 0.5405], ["N", "2a", 0.9296, 0, 0.3325]], "relaxed_in": "r²SCAN", "starting_structure": "a calculated one from the Alexandria database"}, "values": {"gap_slope_with_pressure_meV_per_GPa": 38.2, "gap_slope_with_log_volume_eV": -6.1, "least_direct_gap_slope_with_log_volume_eV": -6.12, "hydrostatic_bulk_modulus_GPa": 160}, "ground_state": {"method": "r²SCAN", "program": "dft", "energy_above_hull_meV_per_atom": 99, "band_gap_eV": 1.92, "magnetic_order": "none"}, "notes_on_the_results": {"notes": ["With 2% less and more volume (steps of 0.02 in ln V), and the shape and atoms relaxed, the pressure changes by +3.33 and −3.06 GPa, which is a bulk modulus of 160 GPa. Each 1% of volume changes a by 0.33%, b by 0.34% and c by 0.34%, and the angles too.", "The r²SCAN gap changes by +124 meV when squeezed and by −120 meV when stretched, so dE/d ln V is −6.10 eV and dE/dP is 38.2 meV per GPa.", "The least direct gap changes by +124 meV when squeezed and by −121 meV when stretched, so its dE/d ln V is −6.12 eV and its dE/dP is 38.3 meV per GPa.", "The remaining notes are on the crystal's structure and ground state.", "The crystal lies 99 meV per atom above another structure of this formula, one from the Materials Project in space group Pna2_1."]}, "run_times": {"this_property": ["r²SCAN relaxation in a fixed cell, 7 runs (8 atoms, 432 k-points): from 9 s (2 steps) to 21 s (5 steps) on 16 vCPUs (AMD EPYC), summing to 97 s.", "r²SCAN single point with band energies, 3 runs (8 atoms, 96 k-points, bands at 86 k-points): 10 to 11 s each on 4 vCPUs (AMD EPYC), summing to 31 s.", "Together these used 28 vCPU-minutes."]}}